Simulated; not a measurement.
{"formula": "K3NaPa2Te6", "space_group": "C2/m", "property": "refractive index and optical absorption", "method": {"name": "r²SCAN+rVV10 by independent particles, moved to HSE06's gap, without excitons, local fields, phonons or spin–orbit coupling", "program": "dft", "known_error": "We have no test on magnets, and in our tests on 54 other crystals with direct gaps over 1.2 eV, it missed the refractive index measured below the gap by 3% on average."}, "notes": ["Spin–orbit coupling, which is left out, splits a partly filled f shell, and may change the gap and this spectrum markedly.", "The onsets share the error of HSE06's gap. We have no test on such magnets, and in our tests on four magnetic dioxides of actinides HSE06 missed the measured gap by 0.3 eV on average.", "Coordinates of k are in the reciprocal axes of the conventional cell.", "The remaining notes are on the crystal's structure and ground state.", "Few compounds of Pa have been made, so a missing competing phase is likelier than usual.", "A partly filled 5f shell has several states in r²SCAN, and a calculation can end in one that is up to 0.1 eV per atom above the lowest, with another gap and another ranking of the magnetic orders.", "Spin–orbit coupling, which is left out, splits the 5f bands of protactinium, and may change the band gap markedly.", "With moments on an open 5f shell, the gap in r²SCAN+rVV10 was typically one to two thirds of HSE06's in our tests, both without spin–orbit coupling, which may narrow them.", "r²SCAN+rVV10 can choose the wrong magnetic order, or give one to a crystal that really has none."], "caution": "Some of these results are doubtful; see the notes after them.", "structure": {"cell": {"a": 7.927, "b": 13.729, "c": 8.459, "beta": 108.14}, "sites": [["K", "2a", 0, 0, 0], ["K", "4g", 0, 0.3406, 0], ["Na", "2d", 0, 0.5, 0.5], ["Pa", "4h", 0, 0.1676, 0.5], ["Te", "4i", 0.2218, 0, 0.7121], ["Te", "8j", 0.2472, 0.325, 0.7156]], "relaxed_in": "r²SCAN+rVV10", "starting_structure": "a calculated one from the Alexandria database"}, "values": {"refractive_index_at_long_wavelengths": 2.26, "electronic_permittivity": 5.13, "refractive_index_at_589_nm": 2.39, "refractive_index_at_589_nm_by_polarisation": {"perpendicular to the ab plane": 2.29, "along b": 2.44, "along a": 2.45}, "birefringence_at_long_wavelengths": 0.12, "birefringence_at_589_nm": 0.16, "abbe_number": null, "onset_of_direct_absorption_at_1_per_μm_eV": 2.54, "onset_above_band_gap_eV": 0.04, "onset_of_direct_absorption_at_10_per_μm_eV": 3.78, "direct_absorption_at_589_nm_per_μm": 0, "efficiency_of_an_ideal_solar_cell_0.5_μm_thick_by_direct_absorption_percent": 5.9}, "ground_state": {"method": "r²SCAN+rVV10", "program": "dft", "energy_above_hull_meV_per_atom": 0, "magnetic_order": "antiferromagnetic"}, "notes_on_the_results": {"notes": ["Every transition is moved up by 1.58 eV, which makes the least direct gap 2.50 eV, as in HSE06. That is also its band gap.", "The transition across r²SCAN+rVV10's least direct gap, at the zone-boundary point k = (0.5, 0.5, −0.5), is forbidden or nearly so: its Kane energy 2|p|²/m is under 0.01 eV. The first transition at that point whose mean Kane energy is 1 eV or more lies 1.97 eV higher.", "Some polarisation reaches 1 per μm at 2.53 eV, but from 2.59 to 2.87 eV none does, and only at 2.93 eV do they all. The first polarisation lies along a and the last along a, 2° apart. In between, the strongest absorption falls back to 0.00 per μm, at 2.80 eV.", "Up to 10 eV, the mean ε₂, smoothed by 0.1 eV, has peaks of 0.24 at 3.2 eV, 8.3 at 4.6 eV, 7.3 at 7.2 eV and 7.2 at 8.3 eV.", "The mean index rises by 0.1171 from 656 to 486 nm, for an Abbe number of 11.9, which doesn't count, since the crystal absorbs at or near those wavelengths.", "Sunlight (AM1.5G) offers 6.2 mA/cm² above the band gap of 2.50 eV, of which a film 500 nm thick on a mirror, with no reflection at its front, absorbs 2.9. With only the radiative loss of a perfect absorber with that gap, a film's efficiency would be 5.9%. That is as uncertain as the absorption near the edge.", "The shift exceeds the gap that it corrects, so the strength of the absorption near the edge is uncertain. Where that absorption is strong, the index is uncertain too, even at long wavelengths. In a magnet one shift for all transitions is crude, and those within an ion's own shell, which colour many such crystals, are missing. With Pa, spin–orbit coupling could lower the edge by anything from almost nothing to about 1.2 eV, and no value from this spectrum is corrected for that. If p, d or f levels of Pa and Te form a band edge, spin–orbit coupling mixes them, which can brighten a weak or forbidden transition, though not one that parity forbids, and can shrink the spread between polarisations. r²SCAN+rVV10 misplaces the f levels of Pa, so the transitions from or to them are unreliable.", "A weaker band lies below the main absorption, and the onset at 1 per μm may be either's.", "The remaining notes are on the crystal's structure and ground state.", "The ground state's moments on protactinium are the spins alone, without the orbital moments that spin–orbit coupling brings. The real moments on protactinium, and their order, may be quite different, or they may vanish."]}, "run_times": {"this_property": ["HSE06 single point with band energies (12 atoms, 3×3×3 k-mesh, bands at 5 k-points, spin-polarised): 5.5 min on 16 vCPUs (AMD EPYC).", "HSE06 single point with band energies (12 atoms, 3×3×3 k-mesh, bands at 5 k-points, spin-polarised): 8.6 min on 32 vCPUs (Intel Xeon).", "PBEsol+U single point, 2 runs (12 atoms, 8 k-points, spin-polarised): 27 s to 4.1 min each on 4 vCPUs (Intel Xeon).", "PBEsol+U search for the lowest filling of the orbitals (12 atoms, 8 k-points, spin-polarised, light settings): 5.0 min on 4 vCPUs (Intel Xeon).", "r²SCAN+rVV10 single point with independent-particle optics, 2 runs (12 atoms, 100 k-points, spin-polarised): 3.3 min (1 k-point for the optics, 45 empty bands) and 20 min (99 empty bands, k·p interpolation between the k-points) on 16 vCPUs (Intel Xeon).", "Together these used 13 vCPU-hours."]}}